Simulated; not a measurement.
{"formula": "Cu9O2(SeO3)4Cl6", "space_group": "P1", "property": "magnetic ordering temperature, exchange couplings and magnons", "method": {"name": "r²SCAN+U (U = 3 eV on Cu) fit to collinear orders' energies, with a classical Monte Carlo", "program": "The DFT code and UppASD 6.0.2", "known_error": "Our tests had too few crystals with such spins to give its error."}, "notes": ["These values belong to the calculated collinear order, which may well not be the real one, and another order would have others.", "The couplings are from the energies of collinear orders, with the relaxed crystal held. 250 runs were made, in cells of up to 132 atoms. The k-meshes have 6 to 12 points.", "Without a U, this fit gave KCuF₃ five times its measured temperature, so with spins on Cu its temperatures may be far too high.", "The model leaves out anisotropy, which can hold a collinear order against a small gain.", "The Curie–Weiss temperature is much rougher than an ordering temperature, and can have the wrong sign where couplings compete.", "A coupling's neighbours are the number of such pairs that an atom of its first site has, on average.", "With the same couplings, quantum spins S would have mean-field and Curie–Weiss temperatures (S + 1)/S times as large as these classical ones.", "With a U the couplings and magnons may still be too strong. Classical spins order too low, which can hide that in the temperature.", "An element's sites are numbered as they come in the structure.", "The remaining notes are on the crystal's structure and ground state.", "The crystal's structure is within 0.1 Å of space group P-1.", "In our tests on ten oxides and oxychlorides of divalent Cu, the gap in r²SCAN with a U missed measured ones by 0.4 eV on average, and was from 1.0 too narrow to 0.4 too wide.", "r²SCAN+U can choose the wrong magnetic order, or give one to a crystal that really has none.", "With a U, an order of the d orbitals can distort a crystal far more than it really does."], "caution": "Some of these results are doubtful; see the notes after them.", "structure": {"cell": {"a": 6.291, "b": 8.148, "c": 11.67, "alpha": 88.86, "beta": 75.31, "gamma": 67.31}, "sites": [["Cu", "1a", 0, 0, 0], ["Cu", "1a", 0.002, 0.9983, 0.5007], ["Cu", "1a", 0.059, 0.355, 0.5913], ["Cu", "1a", 0.1762, 0.9488, 0.7116], ["Cu", "1a", 0.4372, 0.3362, 0.7663], ["Cu", "1a", 0.5011, 0.0004, 0.5003], ["Cu", "1a", 0.5618, 0.6645, 0.2344], ["Cu", "1a", 0.8236, 0.0517, 0.288], ["Cu", "1a", 0.9448, 0.6457, 0.4092], ["Se", "1a", 0.121, 0.6424, 0.1391], ["Se", "1a", 0.2279, 0.2242, 0.3003], ["Se", "1a", 0.7719, 0.7762, 0.7005], ["Se", "1a", 0.8775, 0.3577, 0.8614], ["Cl", "1a", 0.2011, 0.755, 0.8582], ["Cl", "1a", 0.3817, 0.2498, 0.949], ["Cl", "1a", 0.4443, 0.7011, 0.4363], ["Cl", "1a", 0.5526, 0.3002, 0.5643], ["Cl", "1a", 0.6183, 0.7504, 0.0515], ["Cl", "1a", 0.7994, 0.2452, 0.1418], ["O", "1a", 0.0188, 0.8697, 0.136], ["O", "1a", 0.0775, 0.3838, 0.4181], ["O", "1a", 0.085, 0.0833, 0.3392], ["O", "1a", 0.1146, 0.3751, 0.7534], ["O", "1a", 0.1658, 0.0993, 0.5788], ["O", "1a", 0.284, 0.6105, 0.2397], ["O", "1a", 0.4793, 0.0997, 0.3419], ["O", "1a", 0.521, 0.8991, 0.6581], ["O", "1a", 0.7153, 0.3897, 0.7605], ["O", "1a", 0.8358, 0.9015, 0.4211], ["O", "1a", 0.884, 0.626, 0.2475], ["O", "1a", 0.9116, 0.9193, 0.6625], ["O", "1a", 0.9245, 0.6172, 0.5826], ["O", "1a", 0.9812, 0.1303, 0.864]], "relaxed_in": "r²SCAN+U (U = 3 eV on Cu)", "starting_structure": "a measured one from the Crystallography Open Database"}, "values": {"neel_temperature_K": null, "mean_field_temperature_K": null, "curie_weiss_temperature_K": -33, "model_keeps_the_order": false, "magnon_bandwidth_meV": null, "mean_spins_with_what_they_induce_μB": {"Cu1": 1.0, "Cu2": 1.0, "Cu6": 1.0, "Cu8": 1.0, "Cu4": 1.0, "Cu5": 1.0, "Cu7": 1.0, "Cu9": 1.0, "Cu3": 1.0}, "chief_couplings": [{"pair": "Cu2–Cu4", "distance_Å": 2.9, "neighbours": 1, "spins": "parallel", "J_meV": -2.5}, {"pair": "Cu2–Cu4", "distance_Å": 5.32, "neighbours": 1, "spins": "opposed", "J_meV": 0.33}, {"pair": "Cu6–Cu8", "distance_Å": 2.91, "neighbours": 1, "spins": "opposed", "J_meV": -3.0}, {"pair": "Cu6–Cu8", "distance_Å": 5.33, "neighbours": 1, "spins": "parallel", "J_meV": 0.32}, {"pair": "Cu6–Cu4", "distance_Å": 2.92, "neighbours": 1, "spins": "opposed", "J_meV": -3.0}, {"pair": "Cu6–Cu4", "distance_Å": 5.31, "neighbours": 1, "spins": "parallel", "J_meV": 0.26}, {"pair": "Cu2–Cu8", "distance_Å": 2.93, "neighbours": 1, "spins": "opposed", "J_meV": -4.9}, {"pair": "Cu2–Cu8", "distance_Å": 5.32, "neighbours": 1, "spins": "parallel", "J_meV": 0.28}, {"pair": "Cu6–Cu3", "distance_Å": 3.1, "neighbours": 1, "spins": "parallel", "J_meV": 5.3}, {"pair": "Cu6–Cu3", "distance_Å": 5.34, "neighbours": 1, "spins": "parallel", "J_meV": 0.28}, {"pair": "Cu6–Cu3", "distance_Å": 5.62, "neighbours": 1, "spins": "opposed", "J_meV": -0.1}, {"pair": "Cu6–Cu9", "distance_Å": 3.11, "neighbours": 1, "spins": "parallel", "J_meV": 5.4}, {"pair": "Cu6–Cu9", "distance_Å": 5.34, "neighbours": 1, "spins": "parallel", "J_meV": 0.29}, {"pair": "Cu6–Cu9", "distance_Å": 5.62, "neighbours": 1, "spins": "opposed", "J_meV": -0.2}, {"pair": "Cu2–Cu6", "distance_Å": 3.15, "neighbours": 2, "spins": "half opposed", "J_meV": 4.5}, {"pair": "Cu9–Cu3", "distance_Å": 3.15, "neighbours": 1, "spins": "parallel", "J_meV": -16.2}, {"pair": "Cu9–Cu3", "distance_Å": 7.33, "neighbours": 1, "spins": "opposed", "J_meV": 0.1}, {"pair": "Cu1–Cu8", "distance_Å": 3.24, "neighbours": 1, "spins": "parallel", "J_meV": 2.5}, {"pair": "Cu1–Cu4", "distance_Å": 3.25, "neighbours": 1, "spins": "parallel", "J_meV": 2.5}, {"pair": "Cu2–Cu9", "distance_Å": 3.26, "neighbours": 1, "spins": "parallel", "J_meV": 2.2}, {"pair": "Cu2–Cu9", "distance_Å": 5.25, "neighbours": 1, "spins": "opposed", "J_meV": 0.28}, {"pair": "Cu2–Cu9", "distance_Å": 5.32, "neighbours": 1, "spins": "opposed", "J_meV": -0.17}, {"pair": "Cu2–Cu3", "distance_Å": 3.29, "neighbours": 1, "spins": "opposed", "J_meV": 1.1}, {"pair": "Cu2–Cu3", "distance_Å": 5.22, "neighbours": 1, "spins": "parallel", "J_meV": 0.29}, {"pair": "Cu2–Cu3", "distance_Å": 5.33, "neighbours": 1, "spins": "parallel", "J_meV": -0.2}, {"pair": "Cu4–Cu3", "distance_Å": 3.45, "neighbours": 1, "spins": "opposed", "J_meV": -4.5}, {"pair": "Cu4–Cu3", "distance_Å": 5.43, "neighbours": 1, "spins": "parallel", "J_meV": -0.9}, {"pair": "Cu4–Cu3", "distance_Å": 5.64, "neighbours": 1, "spins": "opposed", "J_meV": -1.3}, {"pair": "Cu8–Cu9", "distance_Å": 3.46, "neighbours": 1, "spins": "opposed", "J_meV": -4.5}, {"pair": "Cu8–Cu9", "distance_Å": 5.45, "neighbours": 1, "spins": "parallel", "J_meV": -0.9}, {"pair": "Cu8–Cu9", "distance_Å": 5.63, "neighbours": 1, "spins": "opposed", "J_meV": -1.1}, {"pair": "Cu8–Cu9", "distance_Å": 7.04, "neighbours": 1, "spins": "parallel", "J_meV": -0.1}, {"pair": "Cu5–Cu3", "distance_Å": 3.47, "neighbours": 1, "spins": "opposed", "J_meV": -4.3}, {"pair": "Cu5–Cu3", "distance_Å": 3.99, "neighbours": 1, "spins": "parallel", "J_meV": 1.2}, {"pair": "Cu7–Cu9", "distance_Å": 3.49, "neighbours": 1, "spins": "opposed", "J_meV": -4.3}, {"pair": "Cu7–Cu9", "distance_Å": 3.96, "neighbours": 1, "spins": "parallel", "J_meV": 1.3}, {"pair": "Cu6–Cu5", "distance_Å": 4.02, "neighbours": 1, "spins": "opposed", "J_meV": 0.23}, {"pair": "Cu6–Cu7", "distance_Å": 4.02, "neighbours": 1, "spins": "opposed", "J_meV": 0.24}, {"pair": "Cu2–Cu7", "distance_Å": 4.11, "neighbours": 1, "spins": "parallel", "J_meV": 0.15}, {"pair": "Cu2–Cu7", "distance_Å": 5.94, "neighbours": 1, "spins": "opposed", "J_meV": 0.13}, {"pair": "Cu2–Cu5", "distance_Å": 4.13, "neighbours": 1, "spins": "opposed", "J_meV": 0.09}, {"pair": "Cu2–Cu5", "distance_Å": 5.93, "neighbours": 1, "spins": "parallel", "J_meV": 0.15}, {"pair": "Cu2–Cu5", "distance_Å": 6.2, "neighbours": 1, "spins": "opposed", "J_meV": -0.08}, {"pair": "Cu8–Cu7", "distance_Å": 4.2, "neighbours": 1, "spins": "parallel", "J_meV": 0.09}, {"pair": "Cu4–Cu5", "distance_Å": 4.39, "neighbours": 1, "spins": "opposed", "J_meV": -0.14}, {"pair": "Cu4–Cu5", "distance_Å": 4.7, "neighbours": 1, "spins": "opposed", "J_meV": 0.1}, {"pair": "Cu1–Cu5", "distance_Å": 4.92, "neighbours": 1, "spins": "parallel", "J_meV": 0.5}, {"pair": "Cu1–Cu5", "distance_Å": 4.96, "neighbours": 1, "spins": "opposed", "J_meV": 0.6}, {"pair": "Cu1–Cu5", "distance_Å": 5.44, "neighbours": 1, "spins": "opposed", "J_meV": 0.6}, {"pair": "Cu1–Cu7", "distance_Å": 4.92, "neighbours": 1, "spins": "parallel", "J_meV": 0.48}, {"pair": "Cu1–Cu7", "distance_Å": 4.96, "neighbours": 1, "spins": "opposed", "J_meV": 0.5}, {"pair": "Cu1–Cu7", "distance_Å": 5.45, "neighbours": 1, "spins": "opposed", "J_meV": 0.6}, {"pair": "Cu4–Cu9", "distance_Å": 4.94, "neighbours": 1, "spins": "opposed", "J_meV": 0.13}, {"pair": "Cu4–Cu9", "distance_Å": 6.5, "neighbours": 1, "spins": "opposed", "J_meV": -0.49}, {"pair": "Cu8–Cu3", "distance_Å": 5.16, "neighbours": 1, "spins": "parallel", "J_meV": 0.09}, {"pair": "Cu8–Cu3", "distance_Å": 6.5, "neighbours": 1, "spins": "opposed", "J_meV": -0.5}, {"pair": "Cu1–Cu9", "distance_Å": 5.54, "neighbours": 1, "spins": "opposed", "J_meV": 0.33}, {"pair": "Cu1–Cu9", "distance_Å": 7.03, "neighbours": 1, "spins": "parallel", "J_meV": -0.12}, {"pair": "Cu1–Cu3", "distance_Å": 5.54, "neighbours": 1, "spins": "opposed", "J_meV": 0.28}, {"pair": "Cu1–Cu3", "distance_Å": 7.01, "neighbours": 1, "spins": "parallel", "J_meV": -0.08}, {"pair": "Cu4–Cu7", "distance_Å": 5.62, "neighbours": 1, "spins": "parallel", "J_meV": 0.25}, {"pair": "Cu4–Cu7", "distance_Å": 7.15, "neighbours": 1, "spins": "opposed", "J_meV": -0.18}, {"pair": "Cu4–Cu7", "distance_Å": 7.2, "neighbours": 1, "spins": "parallel", "J_meV": -0.19}, {"pair": "Cu8–Cu5", "distance_Å": 5.63, "neighbours": 1, "spins": "parallel", "J_meV": 0.26}, {"pair": "Cu8–Cu5", "distance_Å": 7.14, "neighbours": 1, "spins": "opposed", "J_meV": -0.17}, {"pair": "Cu8–Cu5", "distance_Å": 7.19, "neighbours": 1, "spins": "parallel", "J_meV": -0.13}, {"pair": "Cu5–Cu9", "distance_Å": 5.78, "neighbours": 1, "spins": "opposed", "J_meV": -0.08}, {"pair": "Cu5–Cu9", "distance_Å": 6.29, "neighbours": 1, "spins": "opposed", "J_meV": -0.37}, {"pair": "Cu7–Cu3", "distance_Å": 5.8, "neighbours": 1, "spins": "opposed", "J_meV": -0.12}, {"pair": "Cu7–Cu3", "distance_Å": 6.29, "neighbours": 1, "spins": "opposed", "J_meV": -0.34}, {"pair": "Cu8–Cu4", "distance_Å": 5.83, "neighbours": 1, "spins": "parallel", "J_meV": -1.2}, {"pair": "Cu8–Cu4", "distance_Å": 5.83, "neighbours": 1, "spins": "opposed", "J_meV": -1.0}, {"pair": "Cu8–Cu8", "distance_Å": 6.29, "neighbours": 2, "spins": "opposed", "J_meV": -2.2}, {"pair": "Cu4–Cu4", "distance_Å": 6.29, "neighbours": 2, "spins": "opposed", "J_meV": -2.2}, {"pair": "Cu5–Cu5", "distance_Å": 6.29, "neighbours": 2, "spins": "opposed", "J_meV": -7.9}, {"pair": "Cu7–Cu7", "distance_Å": 6.29, "neighbours": 2, "spins": "opposed", "J_meV": -7.8}, {"pair": "Cu5–Cu7", "distance_Å": 6.48, "neighbours": 1, "spins": "parallel", "J_meV": -0.09}, {"pair": "Cu1–Cu2", "distance_Å": 7.42, "neighbours": 1, "spins": "parallel", "J_meV": 0.11}]}, "ground_state": {"method": "r²SCAN+U", "program": "dft", "energy_above_hull_meV_per_atom": 2, "magnetic_order": "antiferromagnetic", "kind_of_order_is_decided_in_this_method": false}, "notes_on_the_results": {"notes": ["They are fitted to E = −Σ J e·e over pairs of unit vectors, so a positive J favours parallel spins. There are 129 couplings, out to 7.5 Å, which take in those of longer bonds. Of the couplings, 50 are too small to tell from none, and taken as none. The fit misses the energies by 0.05 meV per spin, where those energies span 18 meV per spin. One of the orders lies 2.8 meV per spin below the calculated order.", "All of one atom's couplings add up to: Cu1 +2.85, Cu2 +3.71, Cu6 +17.8, Cu8 +20.8, Cu4 +12.8, Cu5 +21.1, Cu7 +21.0, Cu9 +2.27, Cu3 −0.44 meV. In such a sum each counts as positive where it favours this order. In the model, parallel spins lie 9.9 meV per spin above this order, with the structure held.", "Cooled in UppASD, the model ends in a spiral or canted state, 3.7 meV per spin below this order. That gain is 39.4% of the cooled state's energy. In that state the Cu2–Cu6 pairs at 3.15 Å that are opposed in this order have a mean cosine of +0.34, and the Cu9–Cu3 pairs at 3.15 Å that are parallel in this order have a mean cosine of −1.00.", "In a classical Monte Carlo (UppASD) the cooled state orders at 38 K, against 93 K in mean field. Since that state isn't the collinear order that was calculated, neither of its temperatures is given as a value.", "The remaining notes are on the crystal's structure and ground state.", "The crystal's relaxation began in space group C2/m with 33 atoms in the primitive cell, and didn't keep that symmetry.", "The magnetic order is undecided, since the lowest states are too close to rank with confidence.", "In rougher runs, whose k-points may differ, another magnetic order lies only 1.5 meV per Cu above the one that is given, and has a gap in r²SCAN+U that is about 0.3 eV narrower."]}, "run_times": {"this_property": ["r²SCAN+U single point, 250 runs (spin-polarised): from 36 s (66 atoms, 12 k-points) to 4.9 min (132 atoms, 8 k-points) on 16 vCPUs (AMD EPYC), summing to 8.1 h.", "UppASD, classical Heisenberg Monte Carlo temperature scan with the model's ground state (18 spins and 158 couplings per cell, supercells of some thousands of spins): 42 s on 16 vCPUs (AMD EPYC).", "Together these used 130 vCPU-hours."]}}